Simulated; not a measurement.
{"formula": "TiPt", "space_group": "Pmma", "property": "cell", "units": {"volume": "Å³ per atom", "a": "Å", "b": "Å", "c": "Å"}, "notes": ["A calculated cell leaves out zero-point and thermal expansion, unless its method names them.", "The starting structure is a calculated one from the Materials Project, with 4 atoms in the primitive cell.", "Each ground state has the lowest of a few collinear magnetic orders, which needn't be the real crystal's.", "A method without structure_from relaxed the crystal itself. Its time sums all of its runs on this crystal, with any search of magnetic orders. A method with structure_from starts from that ground state, whose runs its time leaves out, and so does one with relaxed_again_from, which then relaxes the crystal by its own method. Runs on elements and free atoms, which many crystals share, are mostly left out too. Machines differ, so like runs' times can differ severalfold. K-points are counted before symmetry."], "calculated": {"learned potentials": [{"method": "MACE-MPA-0 (a learned potential that was trained on PBE), at its own relaxed structure and not DFT's", "program": "UPET 0.3.1; MACE 0.3.16; ASE 3.30", "calculation": "a look by learned potentials", "values": {"volume": 15.64}, "vCPU_hours": 0.58, "longest_run": "The learned potentials MACE-MPA-0, PET-MAD, PET-OMat and PET-OMATPES, relaxation in each (4 atoms): 49 s on 4 vCPUs (AMD EPYC)", "time_is_shared_with": ["PET-OMATPES", "PET-OMat"]}, {"method": "PET-OMat (a learned potential that was trained on PBE), at its own relaxed structure and not DFT's", "program": "UPET 0.3.1; MACE 0.3.16; ASE 3.30", "calculation": "a look by learned potentials", "values": {"volume": 15.67}, "vCPU_hours": 0.58, "longest_run": "The learned potentials MACE-MPA-0, PET-MAD, PET-OMat and PET-OMATPES, relaxation in each (4 atoms): 49 s on 4 vCPUs (AMD EPYC)", "time_is_shared_with": ["PET-OMATPES", "MACE-MPA-0"]}, {"method": "PET-OMATPES (a learned potential that was trained on r²SCAN), at its own relaxed structure and not DFT's", "program": "UPET 0.3.1; MACE 0.3.16; ASE 3.30", "calculation": "a look by learned potentials", "values": {"volume": 15.44}, "vCPU_hours": 0.58, "longest_run": "The learned potentials MACE-MPA-0, PET-MAD, PET-OMat and PET-OMATPES, relaxation in each (4 atoms): 49 s on 4 vCPUs (AMD EPYC)", "time_is_shared_with": ["PET-OMat", "MACE-MPA-0"]}], "the local density approximation": [{"method": "LDA", "program": "our DFT code", "values": {"volume": 14.75, "a": 4.537, "b": 2.717, "c": 4.787}, "magnetic_order": "none", "vCPU_hours": 0.2, "longest_run": "Our DFT code, LDA single point (8 atoms, 294 k-points, spin-polarised, light settings): 17 s on 4 vCPUs (Intel Xeon)"}], "GGAs": [{"method": "AM05", "program": "VASP 6.6.1", "values": {"volume": 15.04, "a": 4.564, "b": 2.737, "c": 4.818}, "magnetic_order": "none"}, {"method": "BLYP", "program": "our DFT code", "values": {"volume": 16.4, "a": 4.711, "b": 2.811, "c": 4.955}, "magnetic_order": "none", "vCPU_hours": 0.25, "longest_run": "Our DFT code, BLYP single point with band energies (4 atoms, 686 k-points, bands at 525 k-points): 18 s on 4 vCPUs (AMD EPYC)"}, {"method": "PBE", "program": "VASP 6.6.1", "values": {"volume": 15.68, "a": 4.633, "b": 2.775, "c": 4.88}, "magnetic_order": "none"}, {"method": "PBE", "program": "our DFT code", "values": {"volume": 15.69, "a": 4.633, "b": 2.775, "c": 4.881}, "magnetic_order": "none", "vCPU_hours": 0.35, "longest_run": "Our DFT code, PBE single point (8 atoms, 256 k-points, spin-polarised, light settings): 20 s on 4 vCPUs (Intel Xeon)"}, {"method": "PBEsol", "program": "our DFT code", "values": {"volume": 15.11, "a": 4.574, "b": 2.74, "c": 4.824}, "magnetic_order": "none", "vCPU_hours": 0.21, "longest_run": "Our DFT code, PBEsol single point (8 atoms, 256 k-points, spin-polarised, light settings): 17 s on 4 vCPUs (Intel Xeon)"}, {"method": "PBEsol", "program": "VASP 6.6.1", "values": {"volume": 15.11, "a": 4.572, "b": 2.74, "c": 4.824}, "magnetic_order": "none"}, {"method": "revPBE", "program": "our DFT code", "values": {"volume": 15.92, "a": 4.655, "b": 2.789, "c": 4.905}, "magnetic_order": "none", "vCPU_hours": 0.27, "longest_run": "Our DFT code, revPBE single point with band energies (4 atoms, 672 k-points, bands at 525 k-points): 26 s on 4 vCPUs (Intel Xeon)"}, {"method": "RPBE", "program": "our DFT code", "values": {"volume": 16.01, "a": 4.663, "b": 2.795, "c": 4.914}, "magnetic_order": "none", "vCPU_hours": 0.2, "longest_run": "Our DFT code, RPBE single point with band energies (4 atoms, 686 k-points, bands at 525 k-points): 19 s on 4 vCPUs (AMD EPYC)"}], "GGAs with dispersion forces": [{"method": "BEEF-vdW", "program": "VASP 6.6.1", "values": {"volume": 15.82, "a": 4.647, "b": 2.787, "c": 4.888}, "magnetic_order": "none"}, {"method": "optB86b-vdW", "program": "VASP 6.6.1", "values": {"volume": 15.36, "a": 4.603, "b": 2.756, "c": 4.845}, "magnetic_order": "none"}, {"method": "optB88-vdW", "program": "VASP 6.6.1", "values": {"volume": 15.63, "a": 4.636, "b": 2.769, "c": 4.871}, "magnetic_order": "none"}, {"method": "PBE+D3", "program": "our DFT code", "values": {"volume": 15.09, "a": 4.574, "b": 2.74, "c": 4.815}, "magnetic_order": "none", "vCPU_hours": 0.29, "longest_run": "Our DFT code, PBE+D3 single point (8 atoms, 256 k-points, spin-polarised, light settings): 24 s on 4 vCPUs (Intel Xeon)"}, {"method": "rev-vdW-DF2", "program": "VASP 6.6.1", "values": {"volume": 15.4, "a": 4.607, "b": 2.758, "c": 4.849}, "magnetic_order": "none"}, {"method": "revPBE+D3", "program": "our DFT code", "values": {"volume": 14.78, "a": 4.543, "b": 2.723, "c": 4.78}, "magnetic_order": "none", "vCPU_hours": 0.23, "longest_run": "Our DFT code, revPBE+D3 single point (8 atoms, 294 k-points, spin-polarised, light settings): 19 s on 4 vCPUs (AMD EPYC)"}, {"method": "rVV10", "program": "VASP 6.6.1", "values": {"volume": 16.04, "a": 4.669, "b": 2.802, "c": 4.904}, "magnetic_order": "none"}, {"method": "vdW-DF-cx", "program": "VASP 6.6.1", "values": {"volume": 15.18, "a": 4.583, "b": 2.745, "c": 4.827}, "magnetic_order": "none"}, {"method": "vdW-DF2", "program": "VASP 6.6.1", "values": {"volume": 16.88, "a": 4.761, "b": 2.844, "c": 4.987}, "magnetic_order": "none"}, {"method": "vdW-DF3-opt2", "program": "VASP 6.6.1", "values": {"volume": 15.35, "a": 4.601, "b": 2.755, "c": 4.843}, "magnetic_order": "none"}], "meta-GGAs": [{"method": "LAK", "program": "VASP 6.6.1", "values": {"volume": 15.92, "a": 4.641, "b": 2.802, "c": 4.896}, "magnetic_order": "antiferromagnetic"}, {"method": "MS2", "program": "VASP 6.6.1", "values": {"volume": 15.2, "a": 4.586, "b": 2.745, "c": 4.828}, "magnetic_order": "none"}, {"method": "OFR2", "program": "VASP 6.6.1", "values": {"volume": 15.21, "a": 4.59, "b": 2.745, "c": 4.827}, "magnetic_order": "none"}, {"method": "revTPSS", "program": "VASP 6.6.1", "values": {"volume": 15.18, "a": 4.582, "b": 2.746, "c": 4.827}, "magnetic_order": "none"}, {"method": "r²SCAN", "program": "our DFT code", "values": {"volume": 15.46, "a": 4.594, "b": 2.774, "c": 4.854}, "magnetic_order": "antiferromagnetic, undecided", "vCPU_hours": 1.1, "longest_run": "Our DFT code, r²SCAN single point with band energies (8 atoms, 1,700 k-points, bands at 327 k-points, spin-polarised): 95 s on 4 vCPUs (Intel Xeon)"}, {"method": "r²SCAN", "program": "VASP 6.6.1", "values": {"volume": 15.46, "a": 4.592, "b": 2.775, "c": 4.854}, "magnetic_order": "antiferromagnetic, undecided"}, {"method": "r²SCAN", "program": "ABINIT 10.8.3", "values": {"volume": 15.56, "a": 4.596, "b": 2.785, "c": 4.863}, "magnetic_order": "antiferromagnetic, undecided"}, {"method": "r²SCAN+D3", "program": "our DFT code", "values": {"volume": 15.2, "a": 4.569, "b": 2.759, "c": 4.823}, "magnetic_order": "antiferromagnetic, undecided", "vCPU_hours": 0.56, "longest_run": "Our DFT code, r²SCAN+D3 single point (4 atoms, 540 k-points, spin-polarised, light settings): 26 s on 4 vCPUs (Intel Xeon)"}, {"method": "r²SCAN+D4", "program": "our DFT code", "values": {"volume": 15.36, "a": 4.584, "b": 2.768, "c": 4.841}, "magnetic_order": "antiferromagnetic, undecided", "vCPU_hours": 0.63, "longest_run": "Our DFT code, r²SCAN+D4 single point (8 atoms, 256 k-points, spin-polarised, light settings): 23 s on 4 vCPUs (AMD EPYC)"}, {"method": "r²SCAN+rVV10", "program": "our DFT code", "values": {"volume": 15.31, "a": 4.579, "b": 2.765, "c": 4.837}, "magnetic_order": "antiferromagnetic, undecided", "vCPU_hours": 0.89, "longest_run": "Our DFT code, r²SCAN+rVV10 single point with band energies (8 atoms, 1,700 k-points, bands at 327 k-points, spin-polarised): 41 s on 16 vCPUs (AMD EPYC)"}, {"method": "SCAN", "program": "VASP 6.6.1", "values": {"volume": 15.14, "a": 4.572, "b": 2.748, "c": 4.82}, "magnetic_order": "antiferromagnetic, undecided"}], "hybrid functionals": [{"method": "B3LYP", "program": "our DFT code", "values": {"volume": 15.95, "a": 4.65, "b": 2.791, "c": 4.917}, "magnetic_order": "ferrimagnetic", "vCPU_hours": 15, "longest_run": "Our DFT code, B3LYP relaxation (8 atoms, 216 k-points, spin-polarised, 6 steps): 28 min on 16 vCPUs (AMD EPYC)", "notes_on_the_results": {"notes": ["Its ground state is ferrimagnetic by opposed spins, unequal in size or number, on sites that are all alike in the starting structure."]}}, {"method": "HSE06", "program": "our DFT code", "values": {"volume": 15.36, "a": 4.59, "b": 2.757, "c": 4.856}, "magnetic_order": "antiferromagnetic, undecided", "vCPU_hours": 12, "longest_run": "Our DFT code, HSE06 relaxation (8 atoms, 216 k-points, spin-polarised, 6 steps): 13 min on 16 vCPUs (AMD EPYC)"}, {"method": "HSE06+D3", "program": "our DFT code", "values": {"volume": 14.63, "a": 4.52, "b": 2.715, "c": 4.77}, "magnetic_order": "antiferromagnetic, undecided", "vCPU_hours": 11, "longest_run": "Our DFT code, HSE06+D3 relaxation (8 atoms, 216 k-points, spin-polarised, 6 steps): 22 min on 16 vCPUs (Intel Xeon)"}, {"method": "HSEsol", "program": "our DFT code", "values": {"volume": 15.01, "a": 4.553, "b": 2.736, "c": 4.82}, "magnetic_order": "antiferromagnetic, undecided", "vCPU_hours": 14, "longest_run": "Our DFT code, HSEsol relaxation (8 atoms, 216 k-points, spin-polarised, 7 steps): 18 min on 16 vCPUs (AMD EPYC)"}, {"method": "PBE0", "program": "our DFT code", "values": {"volume": 15.36, "a": 4.587, "b": 2.759, "c": 4.853}, "magnetic_order": "antiferromagnetic", "vCPU_hours": 23, "longest_run": "Our DFT code, PBE0 relaxation (8 atoms, 216 k-points, spin-polarised, 5 steps): 20 min on 16 vCPUs (AMD EPYC)"}, {"method": "r²SCAN0", "program": "our DFT code", "values": {"volume": 15.24, "a": 4.573, "b": 2.75, "c": 4.846}, "magnetic_order": "ferrimagnetic, undecided", "vCPU_hours": 26, "longest_run": "Our DFT code, r²SCAN0 relaxation (8 atoms, 216 k-points, spin-polarised, 6 steps): 37 min on 16 vCPUs (Intel Xeon)", "notes_on_the_results": {"notes": ["Its ground state is ferrimagnetic by opposed spins, unequal in size or number, on sites that are all alike in the starting structure."]}}, {"method": "r²SCANh", "program": "our DFT code", "values": {"volume": 15.37, "a": 4.591, "b": 2.762, "c": 4.851}, "magnetic_order": "antiferromagnetic, undecided", "vCPU_hours": 7.8, "longest_run": "Our DFT code, r²SCANh relaxation (8 atoms, 216 k-points, spin-polarised, 4 steps): 7.4 min on 16 vCPUs (AMD EPYC)"}]}, "without_a_value": [{"methods": ["HSE06 in VASP"], "why": "It gave no result. The magnetic cell is over our size limit for HSE06 in VASP, which counts its volume, electrons and k-points."}, {"methods": ["r²SCAN-L in VASP"], "why": "It gave no result. The electrons did not reach self-consistency."}]}